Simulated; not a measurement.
{"formula": "Pr2Te4O11", "space_group": "C2/c", "property": "relaxed structure and ground state", "method": {"name": "rev-vdW-DF2", "program": "VASP 6.6.1", "in_general": "The crystal is relaxed with density functional theory in VASP, a plane-wave PAW code, using rev-vdW-DF2, a nonlocal van der Waals functional, with spin. DFT starts from a learned potential's guess (PET-MAD or PET-OMat) where that lies near the starting structure, and from the starting structure too where the guess goes far. A few collinear magnetic orders are tried wherever a moment survives, and the relaxation keeps the starting symmetry unless such an order lowers it. All this is at 0 K, for perfectly ordered crystals, without zero-point energy, spin–orbit coupling or a Hubbard U. VASP gives the energies, forces and stresses, and our own optimiser moves the atoms and the cell, with the stress corrected for the finite cutoff.", "caveats": ["Holding 4f in the core can leave false steps in formation energy against La and Lu, which keep it in the valence. We haven't measured them in rev-vdW-DF2. A frozen 4f shell overstates the lanthanides' contraction. In our r²SCAN tests against measured cells, insulators' volumes were typically 2% too large with Pr or Nd and 1 to 2% too small with Dy to Tm, against 0.5% too large with Y, La or Lu.", "Pr's filled 4f level can really lie above the anions' bands, and narrow the gap greatly. Pr₂O₃'s measured optical gap is 3.9 eV (quoted by Boust et al., arXiv:2110.00400), while in our test HSE06 gave 5.3 with that shell frozen.", "Our PAW files hold the 4f electrons of Pr in the core, as those of a trivalent ion, so its 4f moments and levels are left out unless a method treats that shell by name."]}, "notes": ["Pr is calculated as trivalent, with its 4f electrons held in the core, so their moment and levels are left out."], "structure": {"cell": {"a": 12.737, "b": 5.257, "c": 16.381, "beta": 106.29}, "sites": [["Pr", "8f", 0.1183, 0.2425, 0.0373], ["Te", "8f", 0.1223, 0.2306, 0.7042], ["Te", "8f", 0.1275, 0.2199, 0.3699], ["O", "4e", 0, 0.6347, 0.25], ["O", "8f", 0.0261, 0.0948, 0.6016], ["O", "8f", 0.0715, 0.3774, 0.4531], ["O", "8f", 0.1506, 0.4403, 0.1743], ["O", "8f", 0.2072, 0.0397, 0.9418], ["O", "8f", 0.2491, 0.4343, 0.3687]], "relaxed_in": "rev-vdW-DF2", "starting_structure": "a measured one from the Crystallography Open Database", "before_relaxation": {"space_group": "C2/c", "cell": {"a": 12.688, "b": 5.236, "c": 16.292, "beta": 106.05}, "sites": [["Pr", "8f", 0.1189, 0.2442, 0.0376], ["Te", "8f", 0.1198, 0.2296, 0.703], ["Te", "8f", 0.1295, 0.2224, 0.3714], ["O", "4e", 0, 0.6458, 0.25], ["O", "8f", 0.0266, 0.0948, 0.6014], ["O", "8f", 0.0724, 0.3795, 0.4528], ["O", "8f", 0.1476, 0.4453, 0.1727], ["O", "8f", 0.2068, 0.0394, 0.9422], ["O", "8f", 0.2495, 0.4336, 0.3703]]}}, "values": {"volume_Å3_per_atom": 15.48, "density_g_per_cm3": 6.11, "formation_energy_eV_per_atom": -1.928, "band_gap_eV": 3.2, "least_direct_gap_eV": 3.37, "magnetic_order_without_4f_moments": "none"}, "measured": ["Measured at an unlisted temperature: a = 12.688 Å, b = 5.236 Å, c = 16.292 Å and β = 106.05° (Ijjaali et al., Journal of Alloys and Compounds 354, 115, 2003; COD 1531569). The relaxed volume is 1.2% larger. In the measured cell, the relaxed fractional coordinates put every atom within 0.06 Å of its measured place."], "notes_on_the_results": {"notes": ["Relaxed Pr₂Te₄O₁₁: space group C2/c, 34 atoms in the primitive cell, 15.48 Å³ per atom, 6.11 g/cm³", "Neighbours: Pr has 8 O at 2.40 to 2.61 Å [1 more O at 3.52 Å]. Te1 has 4 O (3 at 1.86 to 2.04 and 1 at 2.44 Å). Te2 has 3 O (2 at 1.90 and 1 at 1.92 Å) [TeO₃ trigonal pyramid]. O1 has 2 Te at 2.04 Å (139° apart). O2, O3 and O5 have 1 Te at 1.90 to 1.92 Å and 2 Pr at 2.41 to 2.61 Å. O4 has 1 Te at 1.86 Å and 1 Pr at 2.40 Å. O6 has 2 Te at 1.92 and 2.44 Å and 1 Pr at 2.53 Å. The shortest Pr–Pr distance is 3.88 Å.", "Formation energy: −1.928 eV per atom, from double hcp Pr (space group P6_3/mmc), trigonal Te (space group P3_121) and O₂ molecules.", "Holding 4f in the core can leave false steps in formation energy against La and Lu, which keep it in the valence. We haven't measured them in rev-vdW-DF2. A frozen 4f shell overstates the lanthanides' contraction. In our r²SCAN tests against measured cells, insulators' volumes were typically 2% too large with Pr or Nd and 1 to 2% too small with Dy to Tm, against 0.5% too large with Y, La or Lu. Pr's filled 4f level can really lie above the anions' bands, and narrow the gap greatly. Pr₂O₃'s measured optical gap is 3.9 eV (quoted by Boust et al., arXiv:2110.00400), while in our test HSE06 gave 5.3 with that shell frozen.", "Magnetism: no moments survive from a start with parallel spins. Pr's 4f moment is left out, since its 4f electrons are held in the core.", "Band gap (rev-vdW-DF2): 3.20 eV, indirect, from Γ to a point near k = (0, 0.55, 0). The least direct gap is 3.37 eV, at a point near k = (0, 0.55, 0). Here k is in the reciprocal axes of the conventional cell."]}, "run_times": {"this_calculation": ["The learned potential PET-OMat, first guess at the structure, which DFT may not use (34 atoms): 18 s on 4 vCPUs (AMD EPYC).", "VASP, rev-vdW-DF2 single point, 2 runs (34 atoms): 2.2 min (12 k-points, spin-polarised, light settings) and 4.5 min (48 k-points) on 32 vCPUs (AMD EPYC).", "The learned potential PET-OMat, finite-difference Hessian to precondition DFT's relaxation (34 atoms): 24 s on 4 vCPUs (AMD EPYC).", "VASP, rev-vdW-DF2 relaxation (34 atoms, 12 k-points, 5 steps): 7.3 min on 32 vCPUs (AMD EPYC).", "VASP, rev-vdW-DF2 single point with band energies (34 atoms, 25 k-points, bands at 108 k-points): 11 min on 32 vCPUs (AMD EPYC).", "Together these used 13 vCPU-hours."]}}